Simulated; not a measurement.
{"formula": "Pt3Cu", "space_group": "R-3m", "property": "electric field gradients and quadrupole couplings", "method": {"name": "r²SCAN", "program": "dft", "known_error": "These runs use's own PAW data, which differ from the ground state's."}, "notes": ["The gradients are for atoms at rest. Vzz is the tensor's principal value of largest size. A coupling is the size of eQVzz/h, for the isotope's tabulated quadrupole moment Q (Stone, IAEA, INDC(NDS)-0833, 2021). A site's number counts its element's sites in the structure's order.", "Spin–orbit coupling is left out, which can move the gradients at and beside Pt. In our tests it moved some heavy elements' by next to nothing, and Bi's in Bi₂Se₃ by over half."], "caution": "Some of these results are doubtful; see the notes after them.", "structure": {"cell": {"a": 2.737, "c": 26.769}, "sites": [["Pt", "3a", 0, 0, 0], ["Pt", "6c", 0, 0, 0.2448], ["Cu", "3b", 0, 0, 0.5]], "relaxed_in": "r²SCAN", "starting_structure": "a calculated one from the Alexandria database"}, "values": {"sites": {"Pt1": {"Vzz_1e21_V_per_m2": -3.01, "asymmetry": 0.0, "Vzz_axis": "along c"}, "Pt2": {"Vzz_1e21_V_per_m2": -5.26, "asymmetry": 0.0, "Vzz_axis": "along c"}, "Cu": {"Vzz_1e21_V_per_m2": -2.46, "asymmetry": 0.0, "isotope": "63Cu", "quadrupole_coupling_size_MHz": 13.1, "highest_NQR_line_MHz": 6.56}}}, "ground_state": {"method": "r²SCAN", "program": "dft", "energy_above_hull_meV_per_atom": 55, "magnetic_order": "none"}, "notes_on_the_results": {"notes": ["At Pt1, a coarser mesh of k-points changes the gradient by 6%.", "By Löwdin's projections in the DFT code, Pt1's d orbitals hold 8.96 electrons, and dxy + dx²−y² − (dxz + dyz)/2 − dz² is −0.14, with z along the axis of Vzz; Pt2's d orbitals hold 9.01 electrons, and dxy + dx²−y² − (dxz + dyz)/2 − dz² is −0.21, with z along the axis of Vzz. These counts move charge from anions to cations, so they compare only between sites with like neighbours, and to about 0.03 electron. A positive imbalance makes Vzz more positive, but uneven p orbitals, which aren't counted, often outweigh it.", "The gradient at Pt1 and Pt2 is what is left of large parts that cancel.", "At Cu, a coarser mesh of k-points may change the gradient by up to a quarter, or by 0.04 × 10²¹ V/m² where it is small.", "We haven't compared a gradient at Pt1 and Pt2 with measurement, so the known error doesn't cover it.", "The remaining notes are on the crystal's structure and ground state.", "The crystal lies 55 meV per atom above another structure of this formula, one from Alexandria in space group Cmmm."]}, "run_times": {"this_property": ["r²SCAN single point with electric field gradients (4 atoms, 21,296 k-points): 93 s on 4 vCPUs (Intel Xeon).", "r²SCAN single point with electric field gradients on a coarser k-mesh as a check (4 atoms, 6,912 k-points): 43 s on 4 vCPUs (Intel Xeon).", "r²SCAN single point (4 atoms, 3,456 k-points): 23 s on 4 vCPUs (AMD EPYC).", "Together these used 11 vCPU-minutes."]}}